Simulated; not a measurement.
{"material": "amorphous Ge₄₂S₃₃Se₂₅", "family": "selector and phase-change alloys", "design": {"base": "Ge", "second": "Se", "second_percent": 25, "third": "S", "third_percent": 33, "fourth": null, "fourth_percent": 0}, "nominal_atomic_percent": {"Ge": 42.0, "S": 33.0, "Se": 25.0}, "method": "One cell of this glass, which learned potentials quenched from the melt and DFT then relaxed. One cell's values scatter about the glass's. The melts were cooled under a load, which was chosen to bring six trial glasses near their measured densities. So fast a quench leaves more disorder than a real glass has, and the composition may really crystallise or unmix. VASP then calculated the cells in r²SCAN+rVV10 at one k-point, without spin. A cell counts as relaxed if no force is over 0.15 eV/Å. A learned potential proposes how the ions follow a strain or a field, and directions in which it slides are pinned. That can leave one cell's modulus a fifth too high. The moduli are Voigt's averages, an upper bound. Neighbours are counted within 0.4 Å of the sum of their covalent radii but not across four-membered rings, and their means are over the atoms. The mean bond length averages each kind of bond's median. The formation energy is from the elements' crystals and molecules, whose runs had their own cutoff and k-meshes, with no correction. The electrons' responses are plain r²SCAN's. The spectrum is of independent electrons on a finer mesh, with the empty bands raised by HSE06's shift. Tauc's line is fitted where α is 100,000 to 400,000 per cm. The index is at 1550 nm, from that spectrum alone. The index leaves out the defects' absorption, below the Tauc gap or under 0.25 eV in r²SCAN. A nearly gapless cell's index can be a fifth from the others'.", "check_against_measurements": {"summary": "Against measurements on chalcogenide films and glasses, this method's mean error, and its root-mean-square error in a change, were: density 3% low and 4% (32 cases, and 1 with no value); Young's modulus 14% low and 20% (32 cases); index 7% high and 11% (18 cases); dielectric constant κ 4% high and 24% (8 cases, and 2 with no value); Tauc gap 22% low and 29% (27 cases). Over amorphous materials of all sorts, they were 1% high and 2% for 50 bond lengths, and 1% high and 13% for 53 coordination numbers. Between like materials the Tauc gap did no better than predicting no change. There were too few cases to judge dielectric constant κ. No formation energy or thermal conductivity was compared.", "properties": {"density": {"bar": "met", "least_change_taken_as_resolved": "10%"}, "Young's modulus": {"bar": "missed, with an error in a change of 20%, against a bar of 13% and 44% for predicting no change", "least_change_taken_as_resolved": "22%"}, "refractive index": {"bar": "missed, with an error in a change of 11%, against a bar of 3.5% and 22% for predicting no change", "least_change_taken_as_resolved": "13%"}, "mean bond length": {"bar": "missed, with an error in a change of 2.7% among films, against a bar of 2% and 22% for predicting no change", "least_change_taken_as_resolved": "4%"}, "mean coordination number": {"bar": "missed, with an error in a change of 13% (15% among films), against a bar of 10% and 69% for predicting no change", "least_change_taken_as_resolved": "17%"}}, "failed": {"Tauc gap, between like materials": "an error in a change of 29%, against a bar of 9% and 24% for predicting no change"}}, "atoms_in_the_cell": {"Ge": 42, "S": 33, "Se": 25}, "density_g_per_cm3": 3.914, "youngs_modulus_gpa": 27.398, "mean_coordination": 2.8, "mean_bond_length_angstrom": 2.361, "formation_energy_ev_per_atom": -0.198, "static_dielectric_constant": 13.589, "refractive_index": 2.756, "tauc_gap_ev": 1.468, "bulk_modulus_gpa": 21.178, "shear_modulus_gpa": 10.666, "electronic_dielectric_constant": 7.404, "hse06_gap_between_levels_at_gamma_ev": 1.633, "failures": [], "structure_from_the_learned_potential": {"cubic_cell_side_angstrom": 13.679, "positions_angstrom": {"Ge": [[13.25, 8.259, 0.359], [3.602, 3.218, 1.465], [12.369, 0.289, 10.927], [10.87, 13.423, 1.177], [12.113, 8.289, 5.354], [6.879, 10.766, 1.343], [7.243, 6.875, 2.411], [5.979, 0.839, 10.55], [2.133, 9.119, 4.178], [4.347, 7.583, 6.504], [1.907, 7.719, 9.244], [9.661, 7.739, 2.771], [3.064, 12.48, 9.049], [4.632, 1.44, 3.026], [10.862, 10.612, 13.189], [2.252, 4.467, 9.155], [9.891, 2.101, 3.82], [0.629, 11.332, 1.602], [8.358, 1.26, 0.099], [9.179, 11.101, 9.883], [5.065, 0.876, 6.694], [5.709, 9.792, 10.292], [8.538, 3.971, 11.405], [11.981, 6.847, 2.088], [13.607, 4.032, 0.819], [0.449, 13.591, 7.494], [7.743, 12.603, 7.513], [4.753, 0.498, 13.556], [7.801, 4.442, 5.221], [8.858, 8.246, 12.841], [12.637, 6.198, 9.124], [9.689, 3.881, 8.373], [12.934, 2.895, 8.595], [1.275, 0.866, 1.063], [13.076, 10.137, 8.473], [7.014, 6.559, 13.569], [5.665, 9.787, 4.165], [6.584, 5.755, 8.565], [12.353, 13.537, 4.276], [5.194, 6.761, 11.596], [7.097, 2.041, 5.77], [2.371, 6.135, 1.633]], "S": [[1.011, 6.24, 7.792], [8.628, 12.778, 0.42], [11.609, 4.751, 1.417], [4.708, 5.528, 7.351], [10.034, 2.035, 1.371], [7.894, 13.02, 9.734], [11.094, 8.338, 12.411], [11.828, 4.552, 7.477], [4.407, 5.178, 0.861], [4.688, 8.958, 12.122], [5.667, 12.368, 6.737], [0.693, 13.271, 9.709], [4.323, 13.19, 1.81], [2.189, 12.378, 6.911], [8.026, 10.113, 11.572], [10.493, 12.737, 3.396], [4.145, 1.064, 8.802], [2.77, 6.289, 10.68], [0.395, 8.94, 10.267], [11.397, 1.395, 9.098], [9.973, 5.199, 10.295], [10.097, 8.987, 4.59], [2.982, 7.124, 4.767], [1.018, 5.616, 13.411], [6.806, 7.534, 9.882], [13.236, 2.05, 13.622], [9.662, 4.511, 4.085], [4.976, 12.822, 11.85], [1.011, 12.533, 13.482], [5.644, 8.553, 2.275], [9.062, 9.503, 1.16], [3.66, 10.721, 4.529], [6.296, 2.12, 0.084]], "Se": [[8.894, 10.521, 7.591], [6.955, 1.412, 3.486], [3.446, 9.108, 8.106], [11.487, 11.415, 10.354], [8.432, 4.663, 13.641], [12.111, 12.76, 6.534], [3.047, 2.106, 13.044], [0.859, 2.195, 7.012], [12.212, 10.233, 1.684], [7.266, 11.384, 3.689], [6.076, 5.37, 3.901], [0.204, 3.844, 10.504], [12.872, 6.354, 4.279], [0.842, 12.795, 3.482], [8.476, 5.899, 7.092], [8.921, 0.752, 6.55], [1.918, 9.224, 1.759], [12.366, 2.179, 4.005], [1.57, 3.815, 2.685], [11.535, 8.197, 7.698], [6.516, 3.853, 9.998], [0.207, 9.928, 5.342], [9.236, 1.709, 11.61], [6.421, 8.582, 6.03], [3.382, 1.332, 5.045]]}}, "structure_relaxed_by_dft": {"cubic_cell_side_angstrom": 13.716, "positions_angstrom": {"Ge": [[13.193, 8.291, 0.163], [3.577, 3.357, 1.575], [12.59, 13.67, 10.907], [10.942, 13.47, 1.261], [12.258, 8.316, 5.405], [7.047, 10.777, 1.277], [7.399, 6.915, 2.437], [5.955, 0.799, 10.748], [2.17, 9.171, 4.087], [4.396, 7.653, 6.457], [2.081, 7.528, 9.293], [9.728, 7.888, 2.833], [3.149, 12.598, 8.938], [4.645, 1.655, 3.175], [11.007, 10.711, 12.462], [2.278, 4.306, 8.874], [9.835, 1.941, 3.96], [0.75, 11.441, 1.441], [8.307, 1.16, 0.176], [8.947, 11.788, 10.282], [4.888, 1.107, 6.726], [5.682, 9.469, 10.57], [8.436, 3.826, 11.328], [11.987, 6.954, 2.064], [13.572, 4.089, 0.729], [0.495, 13.65, 7.414], [7.446, 12.731, 7.547], [4.707, 0.571, 0.092], [7.842, 4.518, 5.345], [8.95, 8.369, 12.983], [12.761, 6.185, 9.152], [9.72, 3.921, 8.28], [12.909, 2.816, 8.621], [1.19, 0.998, 1.008], [13.608, 9.99, 8.61], [7.237, 6.593, 13.635], [5.735, 9.818, 4.096], [6.569, 5.762, 8.606], [12.407, 13.405, 4.273], [5.239, 6.464, 11.902], [6.969, 2.254, 6.026], [2.182, 6.225, 1.651]], "S": [[1.039, 6.239, 7.741], [8.72, 12.725, 0.439], [11.605, 4.811, 1.441], [4.76, 5.57, 7.268], [9.918, 2.003, 1.464], [6.653, 12.563, 9.664], [11.145, 8.324, 12.26], [11.885, 4.562, 7.51], [4.335, 5.367, 1.102], [4.497, 8.601, 12.324], [5.522, 12.661, 6.398], [0.903, 13.622, 9.631], [4.217, 13.417, 2.066], [2.238, 12.476, 6.794], [7.896, 9.998, 11.705], [10.555, 12.575, 3.423], [4.023, 1.217, 8.783], [3.028, 5.967, 10.506], [0.653, 8.726, 10.46], [11.451, 1.274, 9.21], [10.041, 4.949, 10.342], [10.201, 9.005, 4.719], [3.042, 7.177, 4.702], [1.011, 5.631, 13.363], [6.916, 7.311, 10.136], [13.207, 2.134, 13.512], [9.796, 4.316, 4.382], [5.05, 12.854, 12.221], [1.259, 12.738, 13.423], [5.735, 8.529, 2.242], [9.242, 9.604, 1.246], [3.714, 10.744, 4.455], [6.302, 2.145, 0.313]], "Se": [[8.927, 10.95, 7.869], [6.965, 1.516, 3.718], [3.459, 9.066, 8.122], [11.991, 11.223, 10.194], [8.506, 4.583, 13.558], [12.18, 12.726, 6.568], [3.064, 2.231, 13.187], [0.656, 2.229, 6.845], [12.31, 10.526, 1.095], [7.334, 11.435, 3.658], [6.21, 5.405, 3.889], [0.321, 3.809, 10.406], [12.94, 6.401, 4.231], [0.89, 12.792, 3.433], [8.492, 6.027, 7.168], [8.676, 0.999, 7.12], [1.934, 9.27, 1.666], [12.328, 2.0, 3.88], [1.434, 3.887, 2.673], [11.752, 8.266, 7.757], [6.517, 3.688, 9.778], [0.238, 10.009, 5.211], [8.959, 1.476, 11.597], [6.464, 8.704, 6.039], [3.271, 1.798, 5.107]]}}, "run_times": ["melt and quench on a learned NEP in LAMMPS, and an anneal on PET-MAD-S 1.6, 6 runs (100 atoms): 1,003 to 1,053 s each on 4 vCPUs (AMD EPYC).", "r²SCAN+rVV10 relaxation in VASP, 6 runs (100 atoms): 358 to 1,402 s each on 16 vCPUs (AMD EPYC, Intel Xeon).", "r²SCAN response to a field in VASP, 4 runs (100 atoms): 1,634 to 1,824 s each on 16 vCPUs (AMD EPYC, Intel Xeon).", "r²SCAN+rVV10 force constants in VASP, 4 runs (100 atoms): 548 to 785 s each on 16 vCPUs (AMD EPYC, Intel Xeon).", "r²SCAN+rVV10 elastic constants in VASP, 6 runs (100 atoms): 738 to 1,581 s each on 16 vCPUs (AMD EPYC, Intel Xeon).", "HSE06 levels in VASP, 4 runs (100 atoms): 143 to 190 s each on 16 vCPUs (AMD EPYC, Intel Xeon).", "r²SCAN optical spectrum in VASP, 4 runs (100 atoms): 262 to 578 s each on 16 vCPUs (AMD EPYC, Intel Xeon)."]}